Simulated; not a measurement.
{"formula": "NiRuP", "space_group": "F-43m", "property": "orbital make-up of the electronic states", "method": {"name": "r²SCAN, with Löwdin's projections of the states", "program": "our DFT code", "known_error": "In our tests on 61 crystals, our DFT code and VASP agreed within 0.05 eV on a centre and 1 point on a share nine times in ten, but another choice of orbitals often changes a share by 10 to 60% of itself, and typically moves a centre by 0.1 eV, or by 0.3 for an early metal's d and 0.7 for a metal's p."}, "notes": ["Our DFT code projects the states on free atoms' orbitals, made orthogonal by Löwdin's method, and our own script averages over energy, so counts and shares are approximate.", "A shell's centre is the mean energy of the middle 80% of its filled states, over all its element's atoms, and its marks are the means around their 10% and 90% points. Its count includes its share of the bonds, so a formally empty shell has one too.", "Energies are from the Fermi level, and states are counted down to −12 eV, or −17 for P 3p. A shell may have gaps between its marks, so its centre is a mean and needn't be a level. Weight in a distant band can pull a mark far out, and the centre too.", "Densities of states are of both spins, and are converged to about 5%, except beside narrow peaks and in dips. Those at the Fermi level are averaged over about 0.1 eV, so beside a steep edge they take in its tail.", "The rest of the states lies in shells that aren't named, such as most elements' outer s, or in no orbital, as between the atoms. Most metals' empty p shells aren't projected on, so their neighbours' counts and shares take in part of that weight."], "values": {"filled_shells": {"Ni 3d": {"electrons_per_atom": 8.8, "centre_eV": -2.27, "lower_mark_eV": -4.3, "upper_mark_eV": -1.1}, "Ru 4d": {"electrons_per_atom": 7.4, "centre_eV": -2.92, "lower_mark_eV": -6.1, "upper_mark_eV": -0.7}, "P 3p": {"electrons_per_atom": 3.5, "centre_eV": -5.78, "lower_mark_eV": -7.2, "upper_mark_eV": -3.2}}, "states_at_the_fermi_level_per_eV_per_atom": 0.42, "mean_states_per_eV_per_atom_in_ranges_from_the_fermi_level": {"−1.5 to 0 eV": 0.94, "−0.3 to 0 eV": 0.54, "0 to 0.3 eV": 0.36, "0 to 1.5 eV": 0.38}, "shares_at_the_fermi_level_percent": {"Ru 4d": 51, "Ni 3d": 27, "P 3p": 10, "the rest": 12}, "states_at_the_fermi_level_per_eV_per_atom_of_its_element": {"Ni 3d": 0.34, "Ru 4d": 0.63, "P 3p": 0.12}}, "structure": {"cell": {"a": 5.346}, "sites": [["Ni", "4a", 0, 0, 0], ["Ru", "4b", 0.5, 0.5, 0.5], ["P", "4c", 0.25, 0.25, 0.25]], "relaxed_in": "r²SCAN", "starting_structure": "a calculated one from the Alexandria database"}, "ground_state": {"method": "r²SCAN", "program": "our DFT code", "energy_above_hull_meV_per_atom": 0, "magnetic_order": "none"}, "notes_on_the_results": {"notes": ["Within 1.5 eV of the Fermi level the density of states, per eV and atom and averaged over about 0.1 eV, is highest (2.00) at the lower end of that range. Within 1.5 eV of the Fermi level it is lowest (0.19) at +0.50 eV."]}, "run_times": {"this_property": ["Our DFT code, r²SCAN single point with density of states (3 atoms, 12×12×12 k-mesh, 21×21×21 k-mesh for the density of states): 14 s on 4 vCPUs (AMD EPYC)."]}}